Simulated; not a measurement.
{"formula": "In4Sb3As", "space_group": "P-43m", "property": "dilute substitutional solute", "of": {"solute": "Sn"}, "method": {"name": "r²SCAN+rVV10 supercell, relaxed in a fixed cell and corrected for its strain", "program": "dft", "known_error": "In pure non-magnetic metals, plain r²SCAN missed 22 measured heats of solution by 0.13 eV on average and up to 0.5, 32 changes of volume by 0.6 Å³ and up to 3.8, with transition metals' the worst, and 18 bindings with a vacancy by 0.07 eV and up to 0.2, and all three heats at saturation were 0.3 to 0.7 eV too high; no compound was checked."}, "notes": ["One atom of Sn took the place of one of As or Sb or In in a supercell of 48 atoms that repeats every 11.1 Å, and the atoms were relaxed in the fixed cell. Each of three unlike sites was calculated.", "No site between the atoms was calculated. Each relaxation kept its starting symmetry, so a lower form with less would have been missed. Zero-point motion and the entropy of vibrations are left out.", "The values leave out spin–orbit coupling."], "caution": "Some of these results are doubtful; see the notes after them.", "values": {"heat_of_solution_from_its_element_eV": null, "heat_of_solution_at_saturation_eV": null, "change_of_volume_Å3_per_solute_atom": null}, "structure": {"cell": {"a": 6.413}, "sites": [["In", "4e", 0.2413, 0.2413, 0.2413], ["Sb", "3c", 0, 0.5, 0.5], ["As", "1a", 0, 0, 0]], "relaxed_in": "r²SCAN+rVV10", "starting_structure": "an ordered model of a disordered alloy, made by putting other elements into a structure from the Materials Project or the Crystallography Open Database and relaxing it with the learned potential PET-OMat"}, "ground_state": {"method": "r²SCAN+rVV10", "program": "dft", "energy_above_hull_meV_per_atom": 15, "magnetic_order": "none"}, "notes_on_the_results": {"notes": ["With the Sn on In, a check fails. The electrons or holes that it frees crowd the bands of so small a supercell, which can make its energy far too high. So the numbers below are only as calculated, and none counts as a value.", "Its heat of solution on As is 0.31 eV, counted from grey Sn (space group Fd-3m). That is for the growth of the host that favours the solute most, with a chemical potential, counted from the element at 0 K, of −0.72 eV for As, in equilibrium with elemental In and solid InSb from the Materials Project. It would be 0.55 eV on Sb and 0.55 eV on In, in the growth that favours each. So those differences aren't site preferences. In a growth in which the host is poorest in As, the Sn prefers the site of As to that of Sb by 0.24 eV. In a growth in which the host is poorest in Sb, the Sn prefers the site of As to that of Sb by 0.24 eV. In a growth in which the host is poorest in In, the Sn prefers the site of In to that of As by 0.16 eV. None of the compounds of Sn that were calculated would form first in that growth, so the heat at saturation is the same. The higher that is, the less dissolves. r²SCAN+rVV10 puts grey tin about 0.1 eV too low beside the metal, which raises a heat that is counted from it.", "Relaxing moves the nearest atoms: 4 In by 0.10 Å outwards on average. By the cell's stress and the host's bulk modulus, each atom of Sn would swell the crystal by 12.3 Å³, or 37% of a mean atom's volume. No moment was put on the solute.", "Only the neutral solute was calculated. The host's bands only touch or overlap slightly, so the real crystal may have a gap, and a charged solute may then cost less.", "The remaining notes are on the crystal's structure and ground state.", "The ground state's bands, in r²SCAN+rVV10, touch or overlap only slightly, and that functional can close a real gap."]}, "run_times": {"this_property": ["Choice of a supercell: 3 s on 16 vCPUs (AMD EPYC).", "r²SCAN+rVV10 single point, 6 runs: from 30 s (8 atoms, 576 k-points) to 3.5 min (48 atoms, 96 k-points) on 16 vCPUs (AMD EPYC), summing to 11 min.", "r²SCAN+rVV10 relaxation in a fixed cell, 6 runs (48 atoms, 15 k-points): from 51 s to 61 s (both of those: 4 steps) on 16 vCPUs (AMD EPYC), summing to 5.7 min.", "Together these used 4.5 vCPU-hours.", "Its runs, timed or not, include those on the perfect crystal, but not any shared ones behind its elements' energies and its competing phases."]}}